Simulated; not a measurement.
{"formula": "Ba5CrN5", "space_group": "C2/m", "property": "vacancy", "of": {"defect": "Ba vacancy", "site": ["Ba", "4i", 0.3363, 0, 0.0065], "charge": 0}, "method": {"name": "r²SCAN+rVV10 supercell, relaxed in a fixed cell", "program": "dft", "known_error": "In 25 pure metals the vacancy's energy was 0.3 eV from the measured one on average and up to 1.1 eV off, and five vacancies other than O's in compounds with a gap were 0.2 to 1.1 eV too low; no alloy or metallic compound was checked, and of magnetic compounds only two oxides, whose O vacancies were 0.3 and 0.9 eV too high."}, "notes": ["It is in a supercell of 66 atoms that repeats every 11.3 Å.", "In the compound the chemical potential of Ba is at most its element's, and wherever it is lower, the vacancy costs less by as much.", "This functional tends to spread holes that may really be localised, with a distortion and a deep level, and no starting structure was made to localise a single one.", "Only the neutral defect was calculated, though in a crystal with a gap a charged one may cost less.", "An element's sites are numbered in the order in which the structure lists them."], "caution": "The crystal's structure or ground state is in some doubt; see the notes after the results.", "structure": {"cell": {"a": 10.524, "b": 11.676, "c": 9.368, "beta": 111.1}, "sites": [["Ba", "4i", 0.0758, 0, 0.2019], ["Ba", "4i", 0.3363, 0, 0.0065], ["Ba", "4i", 0.3873, 0, 0.6157], ["Ba", "8j", 0.1705, 0.2647, 0.7562], ["Cr", "4g", 0, 0.2424, 0], ["N", "4i", 0.3496, 0, 0.3111], ["N", "8j", 0.0589, 0.3281, 0.1622], ["N", "8j", 0.1299, 0.1535, 0.9922]], "relaxed_in": "r²SCAN+rVV10", "starting_structure": "a calculated one from the Materials Project"}, "values": {"formation_energy_with_its_atom_put_in_its_element_eV": 2.65, "the_same_with_no_atom_moved_eV": 3.99, "element_as": "bcc Ba (space group Im-3m)", "change_of_net_moment_muB": null}, "ground_state": {"method": "r²SCAN+rVV10", "program": "dft", "energy_above_hull_meV_per_atom": 0, "magnetic_order": "none"}, "notes_on_the_results": {"notes": ["Of the sites that DFT relaxed, the cheapest is Ba2. In the unrelaxed cell, electrons or holes crowd the bands, for which our own rough estimate has taken 0.68 eV off. Without such corrections, relaxing gains 1.49 eV.", "Relaxing moves the nearest atoms: 7 N by 0.09 to 0.27 Å outwards.", "It has no moment. A state with 2.0 μB lies 0.30 eV lower in this cell. It was set aside, since it lies higher once each has its estimated correction for band filling. That estimate is rough for such a vacancy, so its moment is unsure. The crystal's gap in r²SCAN+rVV10 is 0.21 eV, and the vacancy leaves 2.0 holes in the valence band or near it. Electrons or holes crowd the band of so small a cell, and an estimate of that, 0.48 eV, has been taken off the energy. Even so, the vacancy's energy can lie 0.5 eV from a lone one's.", "A learned potential (PET-OMat) gave DFT its first guesses, and found no other low minimum by pushing the atoms around this vacancy. From the undistorted crystal, DFT reached the same energy. Ten further starting structures for DFT, on three of the sites, had a new bond between two of the vacancy's anions. Those gave no clearly lower form. Also relaxed: Ba1 from its first guess, 0.21 eV higher (its largest move is Ba's 0.33 Å); Ba3 from its first guess, 0.44 eV higher (its largest move is N's 0.36 Å); Ba4, 0.54 eV higher (its largest move is N's 0.37 Å); Ba3 from a pushed guess, 0.81 eV higher; Ba3 from a starting structure with bonded anions, 0.91 eV higher; Ba3 from a starting structure with bonded anions, 1.68 eV higher; Ba2 from a starting structure with bonded anions, 1.88 eV higher; Ba2 from a starting structure with bonded anions, 1.97 eV higher; Ba1 from a starting structure with bonded anions, 2.03 eV higher; Ba2 from a starting structure with bonded anions, 2.81 eV higher; Ba1 from a starting structure with bonded anions, 2.89 eV higher; Ba2 from a starting structure with bonded anions, 4.23 eV higher; and 2 more.", "The remaining notes are on the crystal's structure and ground state.", "In r²SCAN+rVV10, a gap as narrow as this crystal's is often half the real one, or less."]}, "run_times": {"this_property": ["The learned potential PET-OMat, relaxations of a supercell with a vacancy (65 atoms, 4 defect positions): 89 s on 16 vCPUs (AMD EPYC).", "r²SCAN+rVV10 relaxation in a fixed cell, 40 runs (6 k-points): from 36 s (65 atoms, 5 steps) to 8.4 min (65 atoms, spin-polarised, 10 steps) on 16 vCPUs (AMD EPYC), summing to 71 min.", "r²SCAN+rVV10 single point, 47 runs: from 13 s (22 atoms, 108 k-points) to 2.6 min (65 atoms, 6 k-points, spin-polarised) on 16 vCPUs (AMD EPYC), summing to 67 min.", "r²SCAN+rVV10 single point (22 atoms, 18 k-points): 14 s on 4 vCPUs (AMD EPYC).", "Together these used 37 vCPU-hours.", "Its runs, timed or not, include those on the perfect crystal, but not any shared ones behind its element's energy."]}}